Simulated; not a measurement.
{"formula": "Ag6Mo10O33", "space_group": "P-1", "property": "relaxed structure and ground state", "method": {"name": "r²SCANh", "program": "dft", "in_general": "The crystal is relaxed with density functional theory in a plane-wave PAW code, using r²SCANh, a hybrid of r²SCAN with a tenth of exact exchange, with spin. DFT starts from a learned potential's guess (PET-MAD or PET-OMat) where that lies near the starting structure, and from the starting structure too where the guess goes far. A few collinear magnetic orders are tried wherever a moment survives, and the relaxation keeps the starting symmetry unless such an order lowers it. All this is at 0 K, for perfectly ordered crystals, without zero-point energy, spin–orbit coupling, a Hubbard U or long-range dispersion forces. Here r²SCAN relaxes each crystal first and searches its magnetic orders. r²SCANh then relaxes it again on a coarser k-mesh, and its energy is corrected to the usual mesh by the change that r²SCAN shows between the two. That leaves an error of about 2 meV per atom in an insulator, and up to 20 in a metal. Where both functionals give a crystal no moments and a gap of over 0.15 eV, and r²SCAN shows that the coarser mesh displaces its structure, that is corrected in the same way."}, "structure": {"cell": {"a": 7.511, "b": 8.204, "c": 11.275, "alpha": 83.41, "beta": 77.25, "gamma": 74.47}, "sites": [["Ag", "2i", 0.1619, 0.4778, 0.2084], ["Ag", "2i", 0.3472, 0.0119, 0.2482], ["Ag", "2i", 0.4886, 0.4499, 0.7615], ["Mo", "2i", 0.0686, 0.7658, 0.5083], ["Mo", "2i", 0.1495, 0.2025, 0.9701], ["Mo", "2i", 0.1816, 0.0001, 0.6838], ["Mo", "2i", 0.2917, 0.7972, 0.9834], ["Mo", "2i", 0.434, 0.2271, 0.4913], ["O", "1a", 0, 0, 0], ["O", "2i", 0.03, 0.0104, 0.3769], ["O", "2i", 0.0368, 0.6236, 0.6277], ["O", "2i", 0.0985, 0.1705, 0.7732], ["O", "2i", 0.1067, 0.6704, 0.0211], ["O", "2i", 0.1785, 0.2099, 0.1167], ["O", "2i", 0.1789, 0.6515, 0.3843], ["O", "2i", 0.1858, 0.1748, 0.5183], ["O", "2i", 0.2153, 0.8289, 0.7871], ["O", "2i", 0.2548, 0.3515, 0.8886], ["O", "2i", 0.2942, 0.8249, 0.531], ["O", "2i", 0.3284, 0.7991, 0.1289], ["O", "2i", 0.3478, 0.0058, 0.9204], ["O", "2i", 0.3905, 0.3805, 0.5897], ["O", "2i", 0.4037, 0.3293, 0.353], ["O", "2i", 0.4423, 0.0148, 0.6209], ["O", "2i", 0.4845, 0.6521, 0.9144]], "relaxed_in": "r²SCANh", "starting_structure": "a calculated one from the Materials Project", "before_relaxation": {"space_group": "P-1", "cell": {"a": 7.667, "b": 8.442, "c": 11.47, "alpha": 82.43, "beta": 77.37, "gamma": 73.87}, "sites": [["Ag", "2i", 0.1618, 0.478, 0.2111], ["Ag", "2i", 0.3465, 0.0054, 0.2482], ["Ag", "2i", 0.4448, 0.4763, 0.7622], ["Mo", "2i", 0.0717, 0.7691, 0.51], ["Mo", "2i", 0.144, 0.1979, 0.9696], ["Mo", "2i", 0.1835, 0.0003, 0.6818], ["Mo", "2i", 0.2967, 0.7968, 0.9849], ["Mo", "2i", 0.4312, 0.2256, 0.4888], ["O", "1a", 0, 0, 0], ["O", "2i", 0.0312, 0.0079, 0.3786], ["O", "2i", 0.0375, 0.6272, 0.6323], ["O", "2i", 0.0976, 0.1676, 0.7729], ["O", "2i", 0.1128, 0.6703, 0.0242], ["O", "2i", 0.1725, 0.203, 0.1175], ["O", "2i", 0.1845, 0.6534, 0.3881], ["O", "2i", 0.1849, 0.1757, 0.5182], ["O", "2i", 0.2192, 0.8287, 0.7875], ["O", "2i", 0.2456, 0.3508, 0.8883], ["O", "2i", 0.2958, 0.826, 0.5342], ["O", "2i", 0.337, 0.7961, 0.1305], ["O", "2i", 0.3489, 0.0055, 0.9206], ["O", "2i", 0.39, 0.3751, 0.5887], ["O", "2i", 0.4022, 0.3348, 0.3491], ["O", "2i", 0.4461, 0.0126, 0.6207], ["O", "2i", 0.4904, 0.6521, 0.9153]]}}, "values": {"volume_Å3_per_atom": 13.3, "density_g_per_cm3": 5.44, "formation_energy_eV_per_atom": -1.712, "band_gap_eV": 2.92, "least_direct_gap_eV": 2.95, "magnetic_order": "none"}, "notes_on_the_results": {"notes": ["Relaxed Ag₆Mo₁₀O₃₃: space group P-1, 49 atoms in the primitive cell, 13.30 Å³ per atom, 5.44 g/cm³", "Neighbours: Ag1 has 6 O at 2.33 to 2.70 Å and 1 Ag at 2.94 Å [1 more O at 3.02 Å]. Ag2 has 5 O at 2.34 to 2.62 Å. Ag3 has 6 O at 2.27 to 2.65 Å and 1 Ag at 2.94 Å [distorted AgO₆ trigonal prism]. Mo1 has 6 O (2 at 1.70, 2 at 1.92 to 1.96 and 2 at 2.23 to 2.35 Å, the nearest two 107° apart) [MoO₆ octahedron, uneven bonds, angles 72 to 107°]. Mo2 and Mo3 have 6 O (4 at 1.70 to 1.96 and 2 at 2.20 to 2.39 Å) [MoO₆ octahedron, uneven bonds, angles 72 to 105°]. Mo4 has 6 O (4 at 1.71 to 1.90 and 2 at 2.35 to 2.38 Å) [MoO₆ octahedron, uneven bonds, angles 74 to 104°]. Mo5 has 6 O (2 at 1.69 to 1.72 and 4 at 1.94 to 2.34 Å, the nearest two 106° apart) [MoO₆ octahedron, uneven bonds, angles 72 to 106°]. O1 has 4 Mo (2 at 2.20 and 2 at 2.35 Å). O2 has 3 Mo (1 at 1.89, 1 at 2.23 and 1 at 2.35 Å) and 1 Ag at 2.50 Å. O3, O10 and O14 have 1 Mo at 1.69 to 1.70 Å and 1 Ag at 2.27 to 2.39 Å (Mo–O–Ag 143 to 156°). O4 and O9 have 2 Mo (1 at 1.71 to 1.72 and 1 at 2.38 to 2.39 Å) (130 to 132° apart). O5 and O13 have 2 Mo at 1.89 to 1.92 Å (114 to 116° apart) and 1 Ag at 2.53 to 2.62 Å. O6, O7, O12 and O17 have 1 Mo at 1.70 to 1.72 Å and 2 Ag at 2.37 to 2.70 Å. O8 and O11 have 3 Mo (2 at 1.92 to 1.97 and 1 at 2.22 to 2.24 Å, the nearest two 149° apart). O15 has 1 Mo at 1.72 Å and 2 Ag at 2.32 and 2.67 Å. O16 has 3 Mo (1 at 1.96, 1 at 2.14 and 1 at 2.34 Å) and 1 Ag at 2.34 Å. The shortest Mo–Mo distance is 3.21 Å and Ag–Mo 3.61 Å.", "DFT ends in this structure both from the starting structure and from a learned potential's guess.", "Formation energy: −1.712 eV per atom, from fcc Ag (space group Fm-3m), bcc Mo (space group Im-3m) and O₂ molecules.", "Magnetism: no moments.", "r²SCAN had relaxed the crystal to 13.31 Å³ per atom.", "Band gap (r²SCANh): 2.92 eV, indirect, from the zone-boundary point k = (0, 0.5, 0.5) to a point near k = (0.45, −0.15, 0.04). The least direct gap is 2.95 eV, at the zone-boundary point k = (0.5, 0, 0.5). On this structure r²SCAN's gap is 2.14 eV, and its least direct gap is 2.16 eV. Here k is in the reciprocal axes of the conventional cell."]}, "run_times": {"this_calculation": ["The learned potential PET-MAD, first guess at the structure, which DFT may not use (49 atoms): 22 s on 4 vCPUs (AMD EPYC).", "r²SCAN single point, 5 runs (49 atoms): from 11 s (12 k-points) to 42 s (75 k-points) on 16 vCPUs, summing to 2.1 min.", "r²SCAN relaxation, 2 runs (49 atoms, 8 steps): 23 s (12 k-points) and 37 s (18 k-points) on 16 vCPUs.", "r²SCANh relaxation (49 atoms, 12 k-points, 8 steps): 3.9 min on 32 vCPUs (Intel Xeon).", "r²SCAN single point with band energies, 3 runs (49 atoms, 18 k-points): from 18 s (bands at 15 k-points) to 59 s (bands at 96 k-points) on 16 vCPUs, summing to 1.8 min.", "r²SCANh single point with band energies (49 atoms, 18 k-points, bands at 3 k-points): 59 s on 32 vCPUs (AMD EPYC).", "Together these used 3.9 vCPU-hours."]}}